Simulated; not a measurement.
{"film": "amorphous InGaZnO₄", "defect": "one Cl in place of an O", "series": "Cl atoms in place of O in amorphous InGaZnO₄, from site to site", "method": "Plane-wave PAW DFT in our DFT code, at the one k-point (¼, ¼, ¼) and at the film's own fixed lattice. r²SCAN found the structures, with the middle of a smooth cutoff at 330 eV in the searches and then at 540 eV. HSE06, DD-PBE0 and HISS are single points at those structures, at 510 eV. DD-PBE0 has 1/ε∞ = 0.276 of exact exchange, by the film's calculated ε∞, and HISS is a double range-separated hybrid. An even number of electrons was relaxed without spin, and then tested for a lower magnetic state in r²SCAN, but not in the hybrids. \"HSE06, relaxed\" is no single point, but has each structure converged again in HSE06. At each charge DFT relaxed starting structures about the site. Where a first round of those gave a form of the wanted sort, with an even number of electrons, a learned potential proposed more. The lowest form of that sort was taken, which needn't be the lowest in the cell. Where hops were searched, it then settled, step by step, into any lower minimum that it reaches with its charge kept, either over less than 0.2 eV or, if that minimum is no hop away, by a way no higher than its lowest hop. The film wasn't annealed about it. At +1 it's the ion Cl⁻ at the chosen O's site, or within 2.5 Å of it. At −1, r²SCAN searched for a form that traps two further electrons on metals, of which one lies within 4.2 Å of that site or of the ion. Where there is none, or the level (+1/−1) lies over the conduction edge, it's a shallow donor as far as this search shows, and any such trap is at most metastable. Its starts had the ion at or beside its site, so that form and level are for an ion that has had no time to diffuse away. Parting into a neutral vacancy and a distant ion is often lower, and is estimated apart, where both were calculated. That adds the vacancy's formation energy to that of the added ion that is its cell's lowest in r²SCAN, with no interaction or barrier. Charge 0 wasn't searched, since all three traps of one electron that we tested gave it to the band in a larger cell. A formation energy has the Fermi level at the same method's conduction edge, counts Cl from ½Cl₂ and O from ½O₂ at rest, and has Kumagai and Oba's correction for a charge's images. A level (q/q′) is the Fermi level at which those charges' lowest forms tie. Unless they say otherwise, levels are counted from the same method's conduction edge in the perfect cell, with its atoms at rest, so a positive one is in the band. The valence edge is that cell's highest filled level, and a level under it means that the holes would rather be in the band. Two charges' forms may lie at different places, and what is calculated from both then includes the energy of that move. The edges are from a 2×2×2 mesh through Γ. Electrons that spread over more than a quarter of the atoms are the band's, and give no value. Atoms' charges and spins, lengths and harmonic wavenumbers are r²SCAN's, the last with all but the defect's own atoms held. A free energy adds the ideal gases, those atoms' modes and an O₂'s spin states, less the chosen O's three modes for each O of the film that those atoms include or replace, and no other change in the film's vibrations or edges. To see whether the glass itself had relaxed, each of r²SCAN's forms was undone and relaxed, which can miss a gain. A form one hop away wasn't, and may include one. It's the end of a hop that was recorded, and others may end lower. In, Ga and Zn count as bonded to O, F or N within 2.65, 2.35 and 2.5 Å, and to Cl within 0.35 more. Two anions are bonded within 2.1 Å, or 2.3 with Cl. A metal's count of O leaves out an added O₂. Its bond to O is broken or made if it passes that length by 0.15 Å on both sides. Coordinates are in Å from the middle of the defect's anions, or from the O that has most of a lone hole, as are a form's distances to the chosen site and to other forms. The film's change leaves out any atom that is added or taken out, with its bonds.", "film's_making": "The film is modelled by 8 cubic, periodic and stoichiometric cells of 168 atoms, with no surface and no hydrogen of their own. A learned potential cooled each from a melt, at 10 K/ps from 1,900 to 700 K, at no pressure. r²SCAN relaxed the cells to zero pressure, though a cube keeps a shear stress of about 1 GPa, and aged them: it put a vacancy (neutral, and +2) or a proton at each O, or a hydride beside each metal atom, relaxed, undid that and relaxed again, and kept any form that was over 0.04 eV lower with no O–O or metal–metal bond. A wider search can still find lower ones. A sputtered or ALD film isn't made so, and its structure may differ.", "known_errors": "At 30 sites of ten such defects in three compositions, r²SCAN's search was repeated with up to twice the starts and other random shakes. Of their 55 forms, 51 kept their energy within 0.05 eV. The other four differed by 0.3 to 0.5 eV (20 to 35% of r²SCAN's mean gap), two each way, so a search can miss a lower form. The two that fell were among the five traps beside F or Cl, so the level (+1/−1) may well be too high, there by 0.15 eV. In cells four times as large, relaxed again in r²SCAN at the lower cutoff and with no new search, 55 formation energies moved by 0.13 eV, and 39 levels by 0.12 (root mean squares; both about 9% of that gap). Those of charged added O, of two holes and of two trapped electrons moved by up to 0.5. At the same structures, 16 r²SCAN levels differed in VASP by 0.04 eV, and 47 formation energies by 0.08 (root mean squares; 3 and 6% of that gap). At 15 sites this defect's formation energy at +1 was higher there, by 0.13 eV (9%) on average, for a reason that we haven't traced. From each method's conduction edge, 27 two-electron levels of added O, and of N, F or Cl in an O's place, lay on average 0.60 eV higher in r²SCAN than in the RPA with G₀W₀'s edge, and 0.42 higher in HSE06 (20 and 14% of G₀W₀'s gap). DD-PBE0's and HISS's differed from the RPA's by 2 and 4% of it (root mean squares).", "lab_check": "No energy or level of this defect in an amorphous film was compared with a measurement, so those and their trends with composition are unchecked. In crystals, the enthalpies of making ZnCl₂, GaCl₃ and InCl₃ from their metals' oxides and Cl₂, with O₂ given off, were compared with measured ones, at 298 K and with r²SCAN's harmonic modes. HSE06's were 0.06 eV off for each Cl (a root mean square; 25% of these small enthalpies), within our bar of 0.2 eV, r²SCAN's 28%, DD-PBE0's 24% and HISS's 9%. HSE06's changes between metals were off by 12% of the measured changes, within our bar of 50%. None has dispersion, which would lower these open crystals, so errors may cancel there. HSE06's gap of amorphous InGaZnO₄ is 21% under measured ones, and DD-PBE0's and HISS's are 8 to 9% over.", "cell": {"atoms": "In24 Ga24 Zn24 O96", "side_Å": 12.75, "film's_density_g/cm³": 5.84}, "site": "cell 6, site 132 (GaZn3), an O that was chosen at random, apart from its cell's others", "that_O_in_the_perfect_film": {"its_metals_(and_how_many_O_each_has)": "Ga at 1.92 Å (5 O), Zn at 1.94 Å (4 O), Zn at 1.99 Å (4 O), Zn at 2.06 Å (4 O)", "Bader_charge_e": -1.29, "electron's_potential_energy_over_the_mean_at_O_eV": -0.54, "atoms_within_3.5_Å_of_it_xyz": "O 0.00 0.00 0.00; Ga -0.41 1.58 1.00; Zn -1.68 -0.97 -0.12; Zn 0.06 0.57 -1.90; Zn 1.36 -1.39 0.68; O -2.27 1.79 0.29; O 1.56 1.39 2.06; O -1.12 0.88 2.57; O 0.69 -1.56 2.51; O -0.12 -1.01 -2.93; O 0.31 3.11 0.18; O 1.42 -2.77 -0.78; O -1.51 1.74 -2.28; O 1.27 2.06 -2.22; O -1.52 -2.72 -1.07; O 3.23 -0.60 0.71; In -1.42 -1.24 2.89"}, "cell's_gap_eV": {"r²SCAN": 1.39, "HSE06": 2.47, "DD-PBE0": 3.43, "HISS": 3.43, "HSE06, relaxed": 2.52}, "calculated_static_permittivity_in_the_correction": 13.1, "charges": [{"charge": "+1", "starting_structures": "26", "it_is": "a chloride ion", "its_anions": [{"atom": "Cl", "its_metals_(and_how_many_O_each_has)": "Zn at 2.23 Å (3 O), Zn at 2.50 Å (4 O), Zn at 2.52 Å (4 O)", "Bader_charge_e": -0.62}], "from_the_chosen_site_Å": 0.22, "film's_change": {"furthest_move": "Ga by 1.21 Å", "move_over_0.5_Å": "1 Ga, 2 O and 2 Zn", "bonds_broken": "1 Zn–O", "bonds_made": "1 Ga–O and 2 Zn–O"}, "atoms_within_3.5_Å_xyz": "Cl 0.00 0.00 0.00; Zn -1.94 -1.10 -0.16; Zn -0.16 0.49 -2.45; Zn 1.40 -1.83 1.02; O 1.51 1.27 2.30; Ga -1.47 2.34 1.28; O -1.47 0.97 2.56; O 0.47 -1.58 2.72; O 1.02 2.10 -2.18; O -0.36 -1.31 -2.90; O -0.18 3.21 0.36; O 1.23 -2.92 -0.71; O 3.11 -0.71 0.81; O -1.76 1.66 -2.26; O -2.87 1.66 0.27; Ga 2.91 1.13 1.15", "its_own_atoms'_wavenumbers_cm⁻¹": [269, 206, 170], "formation_energy_eV": {"r²SCAN": 1.41, "HSE06": 1.68, "DD-PBE0": 2.04, "HISS": 1.99, "HSE06, relaxed": 1.7}, "of_which_the_images'_correction_in_r²SCAN_eV": 0.07, "to_add_for_a_free_energy_eV": {"against": "1 bar of Cl₂ and 0.2 bar of O₂"}}, {"charge": "−1", "starting_structures": "42, of which 30 shared their charge with a band, or had no bond to hold it", "it_is": "a chloride ion, with two electrons trapped near it", "its_anions": [{"atom": "Cl", "its_metals_(and_how_many_O_each_has)": "Zn at 2.23 Å (3 O), Zn at 2.49 Å (4 O), Zn at 2.50 Å (4 O)", "Bader_charge_e": -0.63}], "trapped_electrons": {"of_the_highest_filled_level": "Ga with 3 O has 20% (and gains 0.62 e), Ga with 4 O has 15% (and gains 0.54 e)", "closest_of_those_metals": "Ga–Ga at 2.45 Å, against 3.21 in the perfect film"}, "from_the_chosen_site_Å": 0.14, "film's_change": {"furthest_move": "O by 1.38 Å", "move_over_0.5_Å": "3 O, 2 Ga and 3 Zn", "bonds_broken": "1 In–O, 2 Ga–O and 1 Zn–O", "bonds_made": "3 In–O, 1 Ga–O and 2 Zn–O"}, "atoms_within_3.5_Å_xyz": "Cl 0.00 0.00 0.00; Zn -1.96 -1.06 -0.15; Zn -0.03 0.48 -2.44; Zn 1.49 -1.74 1.00; Ga -1.44 2.35 1.25; O -1.43 1.00 2.54; O 1.53 1.25 2.43; O 0.53 -1.60 2.69; Ga 2.72 1.30 1.05; O 1.31 1.91 -2.21; O -0.15 3.19 0.32; O 1.26 -2.88 -0.68; O -0.31 -1.30 -2.95; O 3.12 -0.57 0.73; O -1.62 1.69 -2.26; O -2.81 1.67 0.22; O -1.72 -2.81 -1.05; In -1.57 -1.20 2.86", "its_own_atoms'_wavenumbers_cm⁻¹": [268, 210, 178], "trapped_electrons'_Kohn–Sham_level_from_the_conduction_edge_eV": {"r²SCAN": -0.14, "HSE06": -0.72, "DD-PBE0": -1.56, "HISS": -1.27, "HSE06, relaxed": -0.86}, "formation_energy_eV": {"r²SCAN": 4.04, "HSE06": 4.05, "DD-PBE0": 3.64, "HISS": 3.81, "HSE06, relaxed": 4.01}, "of_which_the_images'_correction_in_r²SCAN_eV": 0.11, "to_add_for_a_free_energy_eV": {"against": "1 bar of Cl₂ and 0.2 bar of O₂"}}], "between_the_charges'_forms_in_r²SCAN_Å": {"+1 and −1": 0.1}, "levels_from_the_conduction_edge_eV": {"(+1/−1)": {"r²SCAN": 1.32, "HSE06": 1.18, "DD-PBE0": 0.8, "HISS": 0.91, "HSE06, relaxed": 1.15}}, "stablest_of_these_charges_at_the_conduction_edge,_before_any_hop": {"r²SCAN": "+1", "HSE06": "+1", "DD-PBE0": "+1", "HISS": "+1", "HSE06, relaxed": "+1"}, "those_methods_agree_on_it": true, "formation_energy_of_this_site's_bare_vacancy,_before_any_settling_elsewhere,_by_charge_eV": {"+2": {"r²SCAN": 4.28, "HSE06": 4.5, "DD-PBE0": 5.34, "HISS": 5.56, "HSE06, relaxed": 4.53}, "0": {"r²SCAN": 4.16, "HSE06": 3.99, "DD-PBE0": 4.04, "HISS": 4.41, "HSE06, relaxed": 3.97}}, "energy_of_filling_it_from_½Cl₂,_with_electrons_at_the_conduction_edge_eV": {"from charge 0 to +1": {"r²SCAN": -2.75, "HSE06": -2.3, "DD-PBE0": -2.0, "HISS": -2.42, "HSE06, relaxed": -2.26}, "from charge +2 to +1": {"r²SCAN": -2.88, "HSE06": -2.81, "DD-PBE0": -3.3, "HISS": -3.57, "HSE06, relaxed": -2.82}}, "if_it_parts_into_that_vacancy_and_a_distant_ion": {"added_ions_compared_in_this_cell": 2, "formation_energy_of_the_lowest_at_−1_eV": {"r²SCAN": -0.39, "HSE06": -0.28, "DD-PBE0": -0.75, "HISS": -0.94, "HSE06, relaxed": -0.32}, "its_sum_with_the_neutral_vacancy's_eV": {"r²SCAN": 3.78, "HSE06": 3.7, "DD-PBE0": 3.29, "HISS": 3.47, "HSE06, relaxed": 3.65}, "that_sum_over_the_searched_form_at_−1_eV": {"r²SCAN": -0.27, "HSE06": -0.35, "DD-PBE0": -0.35, "HISS": -0.34, "HSE06, relaxed": -0.36}, "level_(+1/−1)_with_that_sum,_from_the_conduction_edge_eV": {"r²SCAN": 1.18, "HSE06": 1.01, "DD-PBE0": 0.63, "HISS": 0.74, "HSE06, relaxed": 0.97}}, "notes": ["At charge −1, in r²SCAN, the highest filled level lies over the conduction edge or within 0.3 eV of it, so in a larger cell the band may take its electrons.", "In r²SCAN, HSE06, DD-PBE0, HISS and relaxed HSE06 it's a shallow donor here, unless the ion can leave its site behind, and this form at −1 is at most metastable."], "note_on_the_runs": "A run of rough relaxations has up to four, with the time of all and the steps of the longest.", "run_times": ["rough r²SCAN relaxations of a search, in our DFT code, 36 runs (168 atoms): 53 to 2,460 s each on 4 vCPUs (AMD EPYC, Intel Xeon).", "relaxations with a learned potential, and not DFT (168 atoms): 5 s on one shared H100.", "r²SCAN relaxation and single point, in our DFT code, 2 runs (168 atoms): 321 to 653 s each on 8 vCPUs (Intel Xeon).", "single points in HSE06, DD-PBE0, HISS, with the search for lower states, in our DFT code, 2 runs (168 atoms): 53 to 55 s each on one H100.", "HSE06 relaxation and single point, in our DFT code, 2 runs (168 atoms): 25 s each on one H100.", "r²SCAN force constants by finite differences, in our DFT code, 3 runs (168 atoms): 256 to 844 s each on 8 vCPUs (AMD EPYC, Intel Xeon).", "the molecule Cl₂ in each method, with its modes, in our DFT code (2 atoms): 143 s on 8 vCPUs (AMD EPYC).", "the molecule O₂ in each method, in our DFT code (2 atoms): 231 s on 8 vCPUs (AMD EPYC).", "r²SCAN relaxation and single point, in our DFT code (168 atoms): 17 s on one H100.", "single points in HSE06, DD-PBE0, HISS, with the search for lower states, in our DFT code (168 atoms): 39 s on one H200.", "HSE06 relaxation and single point, in our DFT code (168 atoms): 20 s on one H200.", "single points in r²SCAN, HSE06, DD-PBE0, HISS, with the search for lower states, in our DFT code (168 atoms): 146 s on one H100.", "single points in HSE06, with the search for lower states, in our DFT code (168 atoms): 40 s on one H100."]}